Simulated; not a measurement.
{"formula": "EuBN2", "space_group": "R-3c", "property": "surface energy and work function", "of": {"face": "(1 1 -2 0)", "termination": "N, with 2 Eu at 0.22 Å beneath it as cut"}, "method": {"name": "r²SCAN on a slab", "program": "dft", "known_error": "In our r²SCAN tests on four faces of Fe and Ni, work functions were 0.25 to 1.0 eV too low, and Fe's mean surface energy matched measurement; other magnets' are untested."}, "notes": ["The slab was started in the crystal's magnetic order, and no other was tried at the face.", "Its f electrons can settle in other orbitals than the crystal's, which isn't checked directly. In our tests that moved a metal's surface energy by about 0.1 J/m², and made an oxide's far too high.", "The surface stress is rough: in our test on one face of a metal, it went from 0.8 to 1.9 N/m with the mesh and the thickness.", "The moments are sizes, for each element's outermost atoms, however deep those lie. Each is within a sphere whose radius is about 0.4 of its atom's shortest bond, so a change in that bond at the face changes the value by that alone.", "The cut parts a slightly buckled plane of atoms, and a face that ends in the whole plane can have very different values.", "The slab is bare and stoichiometric. A learned potential (PET-OMat) chose its cut and starting positions, from which r²SCAN relaxed it. A reconstruction may have been missed, and no other thickness was tried.", "The remaining notes are on the crystal's structure and ground state.", "r²SCAN can make the volume of a compound of divalent Eu 5% too small. It also binds trivalent Eu too weakly, by about 0.6 eV for each Eu atom beyond its usual error, in our test against measurement.", "r²SCAN can choose the wrong magnetic order in a metal."], "caution": "The crystal's structure or ground state is in some doubt; see the notes after the results.", "structure": {"cell": {"a": 11.944, "c": 6.933}, "sites": [["Eu", "18e", 0.4499, 0, 0.25], ["B", "18e", 0.1214, 0, 0.25], ["N", "18e", 0.2435, 0, 0.25], ["N", "18e", 0.8762, 0, 0.25]], "relaxed_in": "r²SCAN", "starting_structure": "a measured one from the Crystallography Open Database", "slab": {"atoms": 48, "thickness_A": 11.9, "surface_cell": {"a": 6.93, "b": 7.27, "gamma": 71.5}}}, "values": {"surface_energy_J_per_m2": 1.62, "work_function_eV": 2.77, "tensile_surface_stress_averaged_over_directions_N_per_m": 2.8, "outer_atoms_move_out_from_slab_middle_A": {"N": -0.09}, "moment_within_spheres_of_topmost_atoms_μB": {"Eu": 6.3}, "their_moment_within_spheres_in_the_crystal_μB": {"Eu": 6.2}}, "ground_state": {"method": "r²SCAN", "program": "dft", "energy_above_hull_meV_per_atom": 0, "magnetic_order": "ferromagnetic"}, "notes_on_the_results": {"notes": ["The cut breaks 29.3 Eu–N (2.46 to 2.63 Å) and 25.1 Eu–Eu (3.67 to 3.69 Å) bonds per nm², besides 16.7 Eu–B (2.81 to 3.19 Å) contacts, for the two new faces together.", "The remaining notes are on the crystal's structure and ground state.", "Learned potentials relaxed some other structures of this formula and put them higher, and DFT didn't calculate them, so one may still be lower.", "Its Eu has a moment of about 6 μB, which marks it as trivalent, or nearly so. The real trivalent ion has no moment in its ground state, since its orbital moment, which is left out here, cancels its spin. r²SCAN also puts its one empty majority-spin 4f level at or just above the Fermi level, which closes any real gap or makes it far too narrow.", "r²SCAN puts europium's filled 4f states too high, which often closes a gap, and then makes its magnetic order unreliable. In that functional the crystal's electrons nearly fill whole bands, so the real one may well be a semiconductor."]}, "run_times": {"this_property": ["The learned potential PET-OMat, first guess at the structure, which DFT may not use (24 atoms): 11 s on 4 vCPUs (AMD EPYC).", "The learned potential PET-OMat, screening and relaxations of candidate slabs, 4 runs: from 2.5 min (at most 96 atoms, 1 face) to 5.3 min (at most 186 atoms, 4 faces) on 16 vCPUs, summing to 16 min.", "r²SCAN relaxation in a fixed cell, 3 runs (spin-polarised, cell with vacuum): from 82 s (48 atoms, 30 k-points, 5 steps) to 3.5 min (96 atoms, 20 k-points, 5 steps) on 16 vCPUs (AMD EPYC), summing to 6.3 min.", "r²SCAN single point, 6 runs (spin-polarised): from 65 s (24 atoms, 768 k-points) to 4.2 min (96 atoms, 40 k-points, cell with vacuum) on 16 vCPUs (AMD EPYC), summing to 14 min.", "Together these used 9.6 vCPU-hours.", "These runs were for 3 cuts of its faces together."]}}